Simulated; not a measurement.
{"formula": "Ni2ZnAl", "space_group": "P4/mmm", "property": "electric field gradients and quadrupole couplings", "method": {"name": "r²SCAN", "program": "our DFT code", "known_error": "In our tests on 74 crystals, 83 quadrupole couplings of various elements lay typically 10% from the measured ones, and within 25% four times in five, though small ones can be far off."}, "notes": ["The gradients are for atoms at rest. Vzz is the tensor's principal value of largest size. A coupling is the size of eQVzz/h, for the isotope's tabulated quadrupole moment Q (Stone, IAEA, INDC(NDS)-0833, 2021).", "The gradient at Ni is less sure than the known error says. In our repeats of gradients over 0.3 × 10²¹ V/m² that passed our other checks, our DFT code's and VASP's sizes differed by over a quarter at 17 of 48 sites of Ni and 12 of 44 of Ir, against 4% of all others."], "caution": "Some of these results are doubtful; see the notes after them.", "values": {"sites": {"Ni": {"Vzz_1e21_V_per_m2": -0.12, "asymmetry": 0.0, "isotope": "61Ni", "quadrupole_coupling_size_MHz": 0.466, "highest_NQR_line_MHz": 0.233}, "Zn": {"Vzz_1e21_V_per_m2": -0.3, "asymmetry": 0.0, "isotope": "67Zn", "quadrupole_coupling_size_MHz": 0.871, "highest_NQR_line_MHz": 0.261}, "Al": {"Vzz_1e21_V_per_m2": 0.1, "asymmetry": 0.0, "Vzz_axis": "along c", "isotope": "27Al", "quadrupole_coupling_size_MHz": 0.364, "highest_NQR_line_MHz": 0.109}}}, "structure": {"cell": {"a": 2.853, "c": 5.723}, "sites": [["Ni", "2g", 0, 0, 0.2553], ["Zn", "1c", 0.5, 0.5, 0], ["Al", "1d", 0.5, 0.5, 0.5]], "relaxed_in": "r²SCAN", "starting_structure": "a calculated one from the Alexandria database"}, "ground_state": {"method": "r²SCAN", "program": "our DFT code", "energy_above_hull_meV_per_atom": 0, "magnetic_order": "none"}, "notes_on_the_results": {"notes": ["By Löwdin's projections, Al's p orbital along the axis of Vzz holds 1.01 electrons, and the two across it 0.84 each on average. These counts move charge from anions to cations, so they compare only between sites with like neighbours, and to about 0.03 electron. In our tests an imbalance of under 0.2 electron followed the gradient poorly.", "At Ni and Zn, a coarser mesh of k-points may change the gradient by up to a quarter, or by 0.04 × 10²¹ V/m² where it is small."]}, "run_times": {"this_property": ["Our DFT code, r²SCAN single point with electric field gradients (4 atoms, 21,866 k-points): 22 s on 16 vCPUs (AMD EPYC).", "Our DFT code, r²SCAN single point with electric field gradients (4 atoms, 8,000 k-points): 21 s on 4 vCPUs (AMD EPYC).", "Our DFT code, r²SCAN single point (4 atoms, 4,536 k-points): 14 s on 4 vCPUs (AMD EPYC).", "Together these used 8.2 vCPU-minutes."]}}